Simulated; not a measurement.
{"formula": "Fe3Rh4Zn", "space_group": "R-3m", "property": "surface energy and work function", "of": {"face": "(1 0 -1 1)", "termination": "half a plane of Zn, with Rh at 0.46 Å beneath it as cut"}, "method": {"name": "r²SCAN on a slab", "program": "dft", "known_error": "In our r²SCAN tests on four faces of Fe and Ni, work functions were 0.25 to 1.0 eV too low, and Fe's mean surface energy matched measurement; other magnets' are untested."}, "notes": ["The slab was started in the crystal's magnetic order, and no other was tried at the face.", "The surface stress is rough: in our test on one face of a metal, it went from 0.8 to 1.9 N/m with the mesh and the thickness.", "The moments are sizes, for each element's outermost atoms, however deep those lie. Each is within a sphere whose radius is about 0.4 of its atom's shortest bond, so a change in that bond at the face changes the value by that alone.", "The cut leaves half of one plane on each side, and a face that ends in a whole plane can have very different values.", "The cut breaks 26.9 Fe–Rh (2.56 to 2.62 Å), 16.8 Rh–Rh (2.94 to 3.04 Å), 13.5 Rh–Zn (2.60 to 2.64 Å), 10.1 Fe–Zn (2.97 Å) and 6.7 Fe–Fe (3.01 Å) bonds per nm², for the two new faces together.", "The slab is bare and stoichiometric. A learned potential (PET-OMat) chose its cut and starting positions, from which r²SCAN relaxed it. A reconstruction may have been missed, and no other thickness was tried.", "The remaining notes are on the crystal's structure and ground state.", "r²SCAN can give a metal moments that are too large, or that the real one lacks, and can choose the wrong order."], "caution": "The crystal's structure or ground state is in some doubt; see the notes after the results.", "structure": {"cell": {"a": 4.229, "c": 20.74}, "sites": [["Fe", "3a", 0, 0, 0], ["Fe", "6c", 0, 0, 0.2481], ["Rh", "6c", 0, 0, 0.123], ["Rh", "6c", 0, 0, 0.3729], ["Zn", "3b", 0, 0, 0.5]], "relaxed_in": "r²SCAN", "starting_structure": "a guess, made by putting other elements into another crystal's structure, and relaxing or resizing it with learned potentials", "slab": {"atoms": 48, "thickness_A": 10.8, "surface_cell": {"a": 7.33, "b": 8.46, "gamma": 73.2}}}, "values": {"surface_energy_J_per_m2": 2.42, "work_function_eV": 4.33, "tensile_surface_stress_averaged_over_directions_N_per_m": 2.4, "outer_atoms_move_out_from_slab_middle_A": {"Zn": -0.12}, "moment_within_spheres_of_topmost_atoms_μB": {"Rh": 1.04, "Fe": 3.45}, "their_moment_within_spheres_in_the_crystal_μB": {"Rh": 1.0, "Fe": 3.45}}, "ground_state": {"method": "r²SCAN", "program": "dft", "energy_above_hull_meV_per_atom": 0, "magnetic_order": "ferromagnetic"}, "notes_on_the_results": {"notes": ["Another cut of this face gives 2.42 J/m², as the mean of its two sides.", "The remaining notes are on the crystal's structure and ground state.", "The ground state leaves out spin–orbit coupling, which is strong on Rh, and can change or remove the moments, and with them the order and any gap."]}, "run_times": {"this_property": ["The learned potential PET-OMat, first guess at the structure, which DFT may not use (8 atoms): 12 s on 4 vCPUs (AMD EPYC).", "The learned potential PET-OMat, screening and relaxations of candidate slabs, 3 runs (at most 96 atoms): from 30 s (1 face) to 2.3 min (15 faces) on 16 vCPUs, summing to 3.4 min.", "r²SCAN relaxation in a fixed cell, 5 runs (spin-polarised, cell with vacuum): from 26 s (16 atoms, 81 k-points, 5 steps) to 3.2 min (48 atoms, 25 k-points, 4 steps) on 16 vCPUs, summing to 7.9 min.", "r²SCAN single point, 10 runs (spin-polarised): from 66 s (8 atoms, 1,872 k-points) to 3.6 min (48 atoms, 56 k-points, cell with vacuum) on 16 vCPUs, summing to 19 min.", "Together these used 8.0 vCPU-hours.", "These runs were for 5 cuts of its faces together."]}}